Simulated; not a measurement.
{"material": "amorphous SiO₂/largely crystalline HfO₂ with an oxide layer of 50% Dy and 50% P", "family": "dipole layers between amorphous silica and largely crystalline hafnia", "design": {"dopant": "Dy", "codopant": "P", "share": 50}, "added_cations_1e14_per_cm2": {"Dy": 3.63, "P": 3.63}, "method": "Learned potentials made this structure. NEP89 quenched the two films, and PET-MAD relaxed them, and then, with every mass set to 25 u, melted the middle of the stack at 5000 K, held it at 3200 K for 4.5 ps, cooled it to 1400 K in 9 ps and then to 100 K, and relaxed it. r²SCAN in our DFT code at 500 eV (PAW, Γ point, dipole correction) then relaxed it for up to 12 steps, towards 0.12 eV/Å. Atoms tagged 0 stayed where the potentials put them, and those tagged 2 moved as one body. The undoped stacks' and crystalline oxides' values were calculated beforehand in our DFT code, with the same PAW files. A threshold shift is the vacuum step of a blank, which is the same stack with a layer of HfO₂, less this stack's. The learned potential is poor for open 4f shells, so it melted Y in place of Dy, and only the DFT relaxation tells the two apart. There Dy is trivalent, with its 4f electrons held in the core, so their levels are left out of the gap. In trials with P alone, no chain of bonds joined the silica to the hafnia in 3 of 16 cells. The shift of such a cell is that of two separate faces with the oxide between them, and not of a bonded gate stack.", "check_against_measurements": "This method missed its check: for six elements, differences between mean shifts were 0.32 V off, where 0.25 was allowed and predicting no change gives 0.44. That supports a large change's direction, and not its size. The other quantities are unchecked. Measured with Dy alone, in other stacks: about −0.25 V from a 1 nm cap, of which an unknown share reached the interface (Van Elshocht et al., Journal of Vacuum Science and Technology B 27, 209, 2009). No measured shift was compared for P.", "limits": "There is no silicon channel, gate metal or fixed charge, and the layer was put at the interface by hand. The potentials have no explicit long-range electrostatics. PET-MAD's energies favour large dipoles more than r²SCAN's do, so it probably exaggerates differences between layers. The slab's free faces can set its gap. The melt's height is fixed by an assumed volume for each oxide, which the added thickness mostly repeats.", "note": "This is one small glass. Its step scatters from glass to glass by 0.6 to 1.2 V, depending on the layer, so only the mean of many is a prediction. A state's shares are as our DFT code divides it among the atoms, and another division would give other shares.", "caution": "Some of these results are doubtful; see the notes after them.", "zero_of_the_shifts": "The blank only adds HfO₂ to HfO₂, which should shift nothing, yet its vacuum step lies 0.26 ± 0.05 V from that of the stack with no layer, for an unknown cause. So the zero of these shifts is unsure by about that much, and those from the blank were mostly more negative than the measured ones. This layer's mean shift is negative from the blank and positive from the stack with no layer, so the calculation doesn't show which way it moves a threshold.", "threshold_shift_of_all_cells_V": {"mean": -0.204, "standard_error": 0.08, "cells": 128, "mean_from_the_stack_with_no_layer": 0.061}, "r2SCAN": {"vacuum_step_hafnia_less_silica_eV": -0.5, "slab_gap_eV": 4.104, "highest_filled_state_shares": {"O": 0.94, "Si": 0.0, "Hf": 0.06, "Dy": 0.0, "P": 0.0}, "lowest_empty_state_shares": {"O": 0.42, "Si": 0.01, "Hf": 0.57, "Dy": 0.01, "P": 0.0}, "threshold_shift_V": -1.118, "largest_force_left_eV_per_angstrom": 0.117, "dopants": {"Dy": {"effective_coordination_number": 5.03, "oxygen_bond_angstrom": 2.248, "share_of_its_oxygens_on_Si": 0.25, "share_of_its_oxygens_on_Hf": 0.6}, "P": {"effective_coordination_number": 3.94, "oxygen_bond_angstrom": 1.54, "share_of_its_oxygens_on_Si": 0.12, "share_of_its_oxygens_on_Hf": 0.69}}, "Si_O_Si_bridges": 46, "oxygens_on_one_Si": 5, "O_O_bonds": 0}, "structure_from_the_learned_potentials": {"cell_angstrom": [10.5, 10.5, 30.0], "elements": "O O O O Si O Si O O O O O Si O O Si Si Si O Si Si O O O Si O Si O O Si O O O Si O O O O O Si Si O O Si O O O O O Si Si O O O O O O Si Si O Si O O O Si Si O O Si O O Si O O Hf Hf O O O O O O O O O Hf Hf O Hf O Hf Hf Hf Hf O O Hf O Hf O O O O O O O O Hf Hf O Hf Hf Hf O O O Hf O O O O O O Hf O Hf O O O O O O Hf Hf O O O Hf O O O O Hf Hf O O Dy O P O Dy O P O O Dy O P O O O Dy P O O O O O", "tags": "101100001101111010111001000011101101111100010001011101000000111001010010112112121122211212111222212212111212222211222221211211111212212111122212111111111111111111111111", "positions_angstrom": [[3.693, 8.899, 9.525], [8.443, 6.073, 7.886], [7.26, 5.75, 13.094], [7.091, 8.061, 12.204], [9.724, 2.888, 8.367], [2.887, 0.908, 8.072], [4.263, 3.494, 7.04], [10.034, 6.24, 5.876], [0.918, 9.188, 10.059], [0.368, 0.37, 11.913], [4.219, 4.968, 6.373], [0.272, 6.384, 10.229], [3.256, 1.889, 9.322], [5.692, 7.366, 10.06], [2.009, 5.674, 12.564], [7.697, 0.242, 5.897], [1.101, 1.82, 11.601], [8.454, 5.959, 6.253], [7.695, 1.602, 12.084], [3.748, 5.77, 12.241], [6.381, 7.125, 13.347], [3.634, 6.554, 8.234], [2.22, 6.694, 6.07], [10.293, 2.789, 11.867], [1.938, 1.7, 6.985], [7.77, 4.581, 5.663], [6.352, 8.117, 6.157], [4.83, 7.526, 6.012], [8.316, 6.14, 10.469], [6.246, 8.62, 10.962], [8.047, 3.932, 11.582], [3.028, 2.708, 6.284], [8.927, 8.746, 9.028], [9.413, 5.839, 9.282], [8.655, 2.882, 7.18], [9.081, 2.108, 9.688], [5.056, 9.414, 11.687], [4.787, 6.798, 13.123], [1.88, 2.085, 10.197], [8.748, 2.462, 11.276], [7.491, 9.409, 8.54], [9.236, 10.458, 5.454], [0.541, 7.594, 7.971], [1.156, 9.477, 11.622], [6.641, 9.567, 5.425], [3.904, 3.24, 8.632], [10.012, 4.357, 9.002], [6.837, 9.741, 9.958], [6.643, 8.289, 7.74], [4.123, 7.316, 9.589], [8.395, 5.464, 11.949], [2.653, 10.086, 11.649], [7.672, 0.173, 7.531], [0.807, 8.039, 12.289], [0.144, 10.117, 7.738], [0.609, 8.67, 5.57], [5.844, 3.1, 6.869], [0.024, 8.908, 8.819], [0.727, 7.261, 6.37], [7.322, 1.73, 5.345], [0.699, 6.472, 11.817], [4.461, 4.355, 12.334], [3.437, 6.512, 10.811], [1.306, 0.767, 5.813], [0.179, 10.134, 6.108], [3.943, 10.008, 10.71], [0.671, 2.4, 7.786], [9.915, 5.712, 12.577], [3.73, 6.478, 6.637], [7.495, 7.1, 5.611], [4.3, 1.007, 10.191], [7.357, 3.101, 6.251], [7.116, 8.509, 20.089], [10.217, 1.641, 21.027], [7.351, 7.101, 24.227], [1.48, 3.732, 20.546], [0.651, 9.642, 16.0], [8.499, 1.851, 24.655], [1.996, 4.462, 15.754], [8.825, 3.602, 22.842], [1.243, 1.905, 15.034], [6.74, 5.325, 19.098], [3.248, 5.347, 24.652], [0.851, 3.598, 22.649], [0.812, 8.85, 24.608], [1.043, 10.494, 20.399], [8.84, 5.064, 19.368], [8.5, 8.849, 24.655], [5.819, 3.825, 20.413], [6.099, 3.603, 22.642], [3.847, 9.241, 17.706], [3.054, 1.176, 14.159], [0.482, 7.167, 20.556], [7.351, 3.601, 24.228], [3.254, 8.854, 24.651], [6.058, 8.852, 24.596], [4.69, 8.853, 23.122], [4.941, 0.069, 18.822], [9.942, 8.852, 23.133], [3.254, 1.852, 24.651], [4.637, 8.841, 21.058], [3.57, 3.601, 22.834], [6.831, 7.879, 14.731], [2.253, 9.646, 14.015], [2.172, 1.72, 20.543], [3.575, 7.102, 22.842], [3.37, 3.699, 19.842], [4.69, 1.853, 23.121], [7.354, 0.1, 24.228], [0.81, 1.853, 24.61], [9.942, 1.852, 23.134], [2.104, 3.6, 24.232], [6.059, 10.203, 20.471], [7.855, 3.504, 20.29], [8.823, 7.104, 22.837], [6.054, 5.352, 24.599], [2.104, 7.101, 24.232], [6.101, 7.1, 22.64], [0.853, 7.104, 22.648], [4.82, 5.495, 21.038], [3.574, 0.104, 22.835], [2.026, 5.831, 20.428], [5.1, 1.801, 20.876], [2.108, 0.101, 24.233], [2.698, 8.176, 16.185], [3.693, 7.119, 20.452], [5.55, 3.01, 18.535], [9.579, 7.02, 19.045], [7.654, 0.304, 19.389], [0.806, 5.356, 24.6], [6.37, 6.448, 16.62], [8.496, 5.354, 24.651], [4.688, 5.351, 23.124], [3.728, 1.818, 19.186], [6.058, 1.854, 24.595], [1.991, 8.523, 20.401], [9.989, 5.377, 21.045], [6.17, 4.544, 17.344], [10.246, 0.041, 18.786], [8.827, 0.101, 22.842], [0.852, 0.1, 22.652], [6.102, 0.1, 22.642], [8.618, 8.976, 19.02], [9.938, 5.354, 23.127], [0.008, 3.739, 19.121], [4.014, 7.542, 18.61], [0.932, 1.091, 16.992], [2.736, 2.645, 17.406], [8.58, 3.316, 16.2], [3.86, 2.835, 15.181], [6.029, 2.848, 13.032], [4.793, 1.264, 13.313], [3.176, 3.673, 16.297], [5.487, 8.864, 16.553], [2.399, 0.135, 18.612], [9.005, 1.919, 19.315], [3.003, 0.083, 16.07], [6.65, 7.912, 16.317], [4.229, 4.652, 16.818], [9.385, 3.826, 15.029], [7.069, 3.234, 15.783], [0.842, 3.755, 14.048], [2.055, 9.364, 15.503], [9.966, 8.963, 20.899], [9.198, 2.074, 16.868], [2.136, 2.326, 12.715], [8.424, 4.378, 17.368], [7.875, 8.436, 17.078]]}, "structure_after_r2SCAN": {"cell_angstrom": [10.5, 10.5, 30.0], "elements": "O O O O Si O Si O O O O O Si O O Si Si Si O Si Si O O O Si O Si O O Si O O O Si O O O O O Si Si O O Si O O O O O Si Si O O O O O O Si Si O Si O O O Si Si O O Si O O Si O O Hf Hf O O O O O O O O O Hf Hf O Hf O Hf Hf Hf Hf O O Hf O Hf O O O O O O O O Hf Hf O Hf Hf Hf O O O Hf O O O O O O Hf O Hf O O O O O O Hf Hf O O O Hf O O O O Hf Hf O O Dy O P O Dy O P O O Dy O P O O O Dy P O O O O O", "tags": "101100001101111010111001000011101101111100010001011101000000111001010010112112121122211212111222212212111212222211222221211211111212212111122212111111111111111111111111", "positions_angstrom": [[3.62, 8.896, 9.526], [8.443, 6.073, 7.886], [7.083, 5.662, 13.008], [6.966, 7.99, 12.19], [9.724, 2.888, 8.367], [2.887, 0.908, 8.072], [4.263, 3.494, 7.04], [10.034, 6.24, 5.876], [0.828, 9.12, 10.139], [0.23, 0.371, 11.777], [4.219, 4.968, 6.373], [0.154, 6.373, 10.203], [3.219, 1.904, 9.329], [5.601, 7.367, 10.063], [1.853, 5.564, 12.468], [7.697, 0.242, 5.897], [0.944, 1.814, 11.508], [8.454, 5.959, 6.253], [7.5, 1.507, 11.934], [3.568, 5.633, 12.136], [6.164, 7.008, 13.232], [3.634, 6.554, 8.234], [2.22, 6.694, 6.07], [10.103, 2.751, 11.77], [1.938, 1.7, 6.985], [7.77, 4.581, 5.663], [6.352, 8.117, 6.157], [4.83, 7.526, 6.012], [8.193, 6.076, 10.418], [6.176, 8.619, 10.948], [7.879, 3.854, 11.489], [3.028, 2.708, 6.284], [8.916, 8.738, 8.988], [9.348, 5.81, 9.281], [8.655, 2.882, 7.18], [9.006, 2.068, 9.612], [4.998, 9.442, 11.669], [4.584, 6.678, 12.995], [1.822, 2.111, 10.165], [8.575, 2.389, 11.178], [7.491, 9.409, 8.54], [9.236, 10.458, 5.454], [0.541, 7.594, 7.971], [1.07, 9.45, 11.767], [6.641, 9.567, 5.425], [3.904, 3.24, 8.632], [10.012, 4.357, 9.002], [6.824, 9.718, 9.959], [6.643, 8.289, 7.74], [4.04, 7.312, 9.598], [8.226, 5.376, 11.88], [2.566, 10.107, 11.61], [7.672, 0.173, 7.531], [0.649, 7.933, 12.284], [0.144, 10.117, 7.738], [0.609, 8.67, 5.57], [5.844, 3.1, 6.869], [0.024, 8.908, 8.819], [0.727, 7.261, 6.37], [7.322, 1.73, 5.345], [0.555, 6.397, 11.786], [4.302, 4.224, 12.216], [3.307, 6.435, 10.734], [1.306, 0.767, 5.813], [0.179, 10.134, 6.108], [3.861, 10.014, 10.703], [0.671, 2.4, 7.786], [9.754, 5.598, 12.517], [3.73, 6.478, 6.637], [7.495, 7.1, 5.611], [4.249, 1.024, 10.214], [7.357, 3.101, 6.251], [6.346, 8.233, 20.017], [9.344, 1.298, 20.74], [6.503, 6.776, 23.953], [0.673, 3.43, 20.295], [-0.08, 9.572, 15.584], [7.651, 1.526, 24.381], [1.208, 4.387, 15.782], [7.977, 3.277, 22.568], [0.677, 1.825, 14.853], [5.924, 5.028, 18.775], [2.4, 5.022, 24.378], [0.003, 3.273, 22.375], [-0.036, 8.525, 24.334], [0.202, 10.184, 20.122], [8.057, 4.746, 19.092], [7.652, 8.524, 24.381], [4.973, 3.516, 20.135], [5.251, 3.278, 22.368], [3.04, 8.951, 17.406], [2.665, 1.232, 14.14], [-0.319, 6.835, 20.302], [6.503, 3.276, 23.954], [2.406, 8.53, 24.377], [5.21, 8.527, 24.322], [3.842, 8.528, 22.848], [4.108, -0.274, 18.554], [9.094, 8.526, 22.859], [2.405, 1.526, 24.377], [3.793, 8.528, 20.774], [2.722, 3.276, 22.56], [6.421, 7.756, 14.649], [1.554, 9.726, 13.652], [1.32, 1.404, 20.262], [2.727, 6.777, 22.568], [2.614, 3.355, 19.672], [3.842, 1.528, 22.848], [6.506, -0.225, 23.954], [-0.039, 1.528, 24.336], [9.094, 1.527, 22.86], [1.256, 3.275, 23.958], [5.231, 9.894, 20.234], [7.026, 3.213, 19.995], [7.975, 6.779, 22.563], [5.206, 5.027, 24.325], [1.256, 6.776, 23.959], [5.253, 6.775, 22.366], [0.005, 6.779, 22.374], [4.016, 5.204, 20.744], [2.726, -0.221, 22.561], [1.22, 5.505, 20.157], [4.287, 1.466, 20.604], [1.26, -0.224, 23.96], [1.912, 8.024, 15.687], [2.882, 6.814, 20.163], [4.765, 2.678, 18.23], [8.752, 6.699, 18.828], [6.802, -0.002, 19.128], [-0.042, 5.03, 24.326], [5.58, 6.138, 16.252], [7.648, 5.029, 24.378], [3.839, 5.026, 22.85], [2.917, 1.481, 18.952], [5.21, 1.529, 24.321], [1.156, 8.207, 20.122], [9.196, 5.023, 20.769], [5.362, 4.25, 17.077], [9.419, -0.259, 18.51], [7.978, -0.224, 22.568], [0.004, -0.225, 22.379], [5.253, -0.225, 22.368], [7.819, 8.681, 18.901], [9.09, 5.029, 22.854], [-0.787, 3.405, 18.844], [3.135, 7.265, 18.306], [0.149, 0.92, 16.737], [1.901, 2.45, 17.29], [7.895, 3.108, 15.88], [3.209, 2.89, 15.236], [5.837, 2.699, 12.937], [4.467, 1.254, 13.47], [2.378, 3.613, 16.345], [4.703, 8.536, 16.277], [1.571, -0.161, 18.302], [8.159, 1.604, 19.017], [2.313, -0.097, 15.796], [5.912, 7.622, 16.136], [3.354, 4.583, 17.0], [8.78, 3.64, 14.779], [6.42, 3.021, 15.343], [0.328, 3.69, 13.927], [1.326, 9.291, 15.12], [9.155, 8.644, 20.642], [8.451, 1.838, 16.547], [1.885, 2.385, 12.679], [7.65, 4.112, 17.072], [7.035, 8.089, 17.05]]}, "notes_on_the_results": {"known_limit": "Where our DFT code holds a lanthanide's 4f shell in the core, it uses pslibrary's PAW files with an added f projector. That projector was set by agreement with VASP, so a repeat in VASP isn't wholly independent. "}, "run_times": ["melt and quench of 2 cells with the learned potential PET-MAD, 64 runs (168 atoms): 2,572 to 6,268 s each on 4 vCPUs (AMD EPYC, Intel Xeon).", "r²SCAN relaxation in our DFT code, 128 runs (168 atoms): 143 to 1,090 s each on 16 vCPUs (AMD EPYC, Intel Xeon).", "HSE06 single point in our DFT code, 4 runs (168 atoms): 658 to 1,428 s each on 16 vCPUs (AMD EPYC, Intel Xeon)."]}